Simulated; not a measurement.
{"formula": "Sc6InAl", "space_group": "P4/mmm", "property": "relaxed structure and formation energy", "method": {"name": "r²SCAN", "program": "dft", "known_error": "On alloys and other crystals with few anions or none in our tests, it missed measured formation enthalpies by 0.05 eV per atom and volumes by 1.5% on average. Its competing phases and elements may have used any of our builds. Put on one zero, their energies agreed within 0.13 meV per atom in nine of ten, but about one magnetic run in fifty ended in another state."}, "notes": ["A learned potential took the relaxation's first steps, and DFT finished it. No distortion of lower symmetry was looked for, except any that an order of spins or orbitals brings, so the crystal may be unstable against one.", "The hull is built from a list of measured and predicted phases of these elements, in the same method. Most of those were relaxed by a learned potential and then loosely by DFT, which in a few left the potential's cell as it was.", "In our tests the cohesive energies of 22 transition metals missed by 0.4 eV per atom on average, and a compound carries its elements' errors in proportion.", "The states at the Fermi level are averaged over about 0.1 eV.", "A label such as Sc1 counts that element's sites, in the structure's order.", "The formation energy is relative to hcp Sc (ferromagnetic in r²SCAN, unlike the real metal; the moments lower that metal by about 40 meV per Sc atom), tetragonal In and fcc Al.", "Our list of phases has no other structure of this formula, so none was compared.", "r²SCAN can give a metal moments that are too large, or that the real one lacks, and can choose the wrong order."], "structure": {"cell": {"a": 4.484, "c": 8.966}, "sites": [["Sc", "1a", 0, 0, 0], ["Sc", "1b", 0, 0, 0.5], ["Sc", "4i", 0, 0.5, 0.255], ["In", "1c", 0.5, 0.5, 0], ["Al", "1d", 0.5, 0.5, 0.5]], "relaxed_in": "r²SCAN", "before_relaxation": {"source": "a calculated one from the Alexandria database", "space_group": "P4/mmm", "cell": {"a": 4.475, "c": 8.933}, "sites": [["Sc", "1a", 0, 0, 0], ["Sc", "1b", 0, 0, 0.5], ["Sc", "4i", 0, 0.5, 0.2571], ["In", "1c", 0.5, 0.5, 0], ["Al", "1d", 0.5, 0.5, 0.5]]}}, "values": {"formation_energy_eV_per_atom": -0.311, "energy_above_hull_meV_per_atom": 27, "cohesive_energy_eV_per_atom": 4.08, "band_gap_eV": 0.0, "states_at_fermi_level_per_eV_per_atom": 0.67, "unenhanced_sommerfeld_coefficient_mJ_per_K2_per_mol_of_atoms": 1.58, "density_g_per_cm3": 3.79, "volume_Å3_per_atom": 22.54, "magnetic_order": "ferromagnetic", "kind_of_order_is_decided_in_this_method": true, "net_moment_μB_per_formula_unit": 3.69, "dimensions_of_bonding": 3, "is_polar": false, "nearest_neighbours_Å": {"Sc–Al": 3.14, "Sc–Sc": 3.14, "Sc–In": 3.17}, "neighbours": {"Sc1": "4 In at 3.17 Å and 8 Sc at 3.20 Å [cuboctahedron]", "Sc2": "8 Sc at 3.14 Å and 4 Al at 3.17 Å [cuboctahedron]", "Sc3": "8 Sc (2 at 3.14, 4 at 3.17 and 2 at 3.20 Å), 2 Al at 3.14 Å and 2 In at 3.20 Å [cuboctahedron]", "In": "12 Sc (4 at 3.17 and 8 at 3.20 Å) [cuboctahedron]", "Al": "12 Sc (8 at 3.14 and 4 at 3.17 Å) [cuboctahedron]"}, "lowest_mixture_of_other_formulas": [{"formula": "Sc3Al", "space_group": "P6_3/mmc", "share_of_atoms": 0.5, "formation_energy_eV_per_atom": -0.295, "structure_is_from": "the Materials Project"}, {"formula": "Sc3In", "space_group": "P6_3/mmc", "share_of_atoms": 0.5, "formation_energy_eV_per_atom": -0.382, "structure_is_from": "the Materials Project"}], "energy_above_that_mixture_meV_per_atom": 27}, "notes_on_the_results": {"notes": ["The relaxed crystal is itself among the listed phases, one from Alexandria."]}, "run_times": {"relaxation_and_ground_state": ["The learned potential PET-MAD, first guess at the structure, which DFT may not use (8 atoms): 19 s on 4 vCPUs (AMD EPYC).", "r²SCAN single point, 15 runs (8 atoms): from 8 s (216 k-points, light settings) to 28 s (486 k-points, spin-polarised) on 4 vCPUs (AMD EPYC), summing to 4.6 min.", "r²SCAN single point, 8 runs (16 atoms, spin-polarised): from 15 s (144 k-points, light settings) to 41 s (147 k-points, light settings) on 16 vCPUs (AMD EPYC), summing to 3.4 min.", "r²SCAN relaxation, 5 runs (spin-polarised): from 12 s (8 atoms, 216 k-points, 4 steps) to 43 s (8 atoms, 512 k-points, 5 steps) on 16 vCPUs (AMD EPYC), summing to 2.1 min.", "r²SCAN single point with band energies (8 atoms, 512 k-points, bands at 126 k-points, spin-polarised): 18 s on 16 vCPUs (AMD EPYC).", "Together these used 1.9 vCPU-hours."]}}